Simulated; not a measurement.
{"formula": "LuCu3S3", "space_group": "R-3", "property": "spin–orbit splittings at the band edges", "method": {"name": "r²SCAN with spin–orbit coupling", "program": "dft", "known_error": "In our tests on 11 semiconductors with no atom heavier than tellurium, r²SCAN's split-off energies were typically 5% under the measured ones (in Carrier and Wei, arXiv:cond-mat/0403409), while its gaps are usually too narrow, and its spin splittings have had only one test against measurement (Sakano et al., arXiv:1205.3005)."}, "notes": ["The bands, and so the gap, were made self-consistent with spin–orbit coupling, with no atom moved.", "The crystal has an inversion, which with time reversal keeps every level twofold, so no band's spins are split.", "The remaining notes are on the crystal's structure and ground state.", "r²SCAN puts Cu's and Ag's filled d levels too high, so such a compound's gap is typically 0.6 to 1.1 eV too narrow, and can close."], "caution": "The crystal's structure or ground state is in some doubt; see the notes after the results.", "values": {"r²SCAN_gap_without_the_coupling_eV": 1.7, "r²SCAN_gap_with_the_coupling_eV": 1.7, "valence_top_at": "Γ", "conduction_bottom_at": "Γ", "valence_spin_splitting_meV": 0, "valence_spin_splitting_coefficient_α_eV_Å": 0, "conduction_spin_splitting_meV": 0, "conduction_spin_splitting_coefficient_α_eV_Å": 0}, "measured": ["Measured on Cu3LuS3 (trigonal, P-3): band gap 1.5 eV (thermal gap from conductivity)."], "structure": {"cell": {"a": 6.612, "c": 18.821}, "sites": [["Lu", "6c", 0, 0, 0.1663], ["Cu", "18f", 0, 0.3374, 0.376], ["S", "18f", 0.0013, 0.6691, 0.7513]], "relaxed_in": "r²SCAN", "starting_structure": "a calculated one from the Materials Project"}, "ground_state": {"method": "r²SCAN", "program": "dft", "energy_above_hull_meV_per_atom": 8, "magnetic_order": "none"}, "notes_on_the_results": {"notes": ["Without the coupling, the valence edge at Γ has three levels within 195 meV. With it, the second pair of levels there lies 2.0 meV lower than the first, and the third 196 meV lower. The closest fit to one threefold level has a split-off energy of 3.0 meV. That doesn't count as a value, since unrelated levels can fit so small an energy by chance.", "Without the coupling, the conduction edge isn't a threefold level that lies clear of the other bands, so it gets no split-off energy.", "The remaining notes are on the crystal's structure and ground state.", "Only estimates put some other structures of this formula higher, so one may still be lower. They rest partly on a stored DFT result in the DFT code's r²SCAN+rVV10, shifted by a fit to the scale of the DFT code's r²SCAN, and partly on a structure that a learned potential relaxed, and DFT didn't."]}, "run_times": {"this_property": ["r²SCAN+SOC single point with band energies (14 atoms, 50 k-points, with a search for the band edges over many further k-points): 8 s on 16 vCPUs (AMD EPYC)."]}}